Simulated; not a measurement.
{"material": "amorphous Hf₄₈Al₃₀Zr₂₂ oxide", "family": "amorphous high-κ oxides", "design": {"base": "Hf", "second": "Zr", "second_percent": 22, "third": "Al", "third_percent": 30, "fourth": null, "fourth_percent": 0, "nitrogen": 0}, "nominal_atomic_percent": {"Al": 10.53, "Hf": 16.84, "O": 64.91, "Zr": 7.72}, "method": "The learned potential PET-MAD-S 1.6 cooled 6 melts of about 99 atoms (starting temperature 4300 to 4500 K) at 94 to 99 K/ps, with its pressure corrected to DFT's, to 45% of their starting temperature, and then to 300 K in a few ps. r²SCAN+rVV10 then relaxed each glass's atoms and volume at 0 K. Springs kept the hot anions from pairing. So fast a quench leaves more disorder than a real glass has, and the composition may really crystallise or unmix. VASP then calculated the cells in r²SCAN+rVV10 at one k-point, without spin. A cell counts as relaxed if no force is over 0.15 eV/Å. A learned potential proposes how the ions follow a strain or a field, and directions in which it slides are pinned. That can leave one cell's modulus a fifth too high. The moduli are Voigt's averages, an upper bound. Neighbours are counted within 1.32 times the cation's usual distance to its three nearest anions, and their means are over the cations. The mean bond length averages each kind of bond's median. The formation energy is from the elements' crystals and molecules, whose runs had their own cutoff and k-meshes, with no correction. The electrons' responses are plain r²SCAN's. The spectrum is of independent electrons on a finer mesh, with the empty bands raised by HSE06's shift. Tauc's line is fitted where α is 30,000 to 200,000 per cm, and no gap is given where it ends well below the cells' lowest transitions. The index is at 633 nm, from ε∞ in a finite field, with that spectrum's dispersion.", "check_against_measurements": {"summary": "Against measurements on dense films and bulk glasses of oxides and oxynitrides, this method's mean error, and its root-mean-square error in a change, were: density 1% low and 5% (45 cases); Young's modulus 18% low and 21% (29 cases); index 1% high and 3% (34 cases); dielectric constant κ 3% low and 37% (76 cases); Tauc gap 13% low and 23% (31 cases, and 1 with no value). Over amorphous materials of all sorts, they were 1% high and 2% for 50 bond lengths, and 1% high and 13% for 53 coordination numbers. No formation energy or thermal conductivity was compared.", "properties": {"density": {"bar": "met", "least_change_taken_as_resolved": "12%"}, "Young's modulus": {"bar": "missed, with an error in a change of 21% (23% among films), against a bar of 11% and 64% for predicting no change", "least_change_taken_as_resolved": "26%"}, "refractive index": {"bar": "missed, with an error in a change of 4.1% among films, against a bar of 3.5% and 19% for predicting no change", "least_change_taken_as_resolved": "7%"}, "dielectric constant κ": {"bar": "missed, with an error in a change of 37% (45% among films), against a bar of 15% and 90% for predicting no change", "least_change_taken_as_resolved": "57%"}, "Tauc gap": {"bar": "missed, with an error in a change of 23%, against a bar of 9% and 39% for predicting no change", "least_change_taken_as_resolved": "26%"}, "mean bond length": {"bar": "missed, with an error in a change of 2.7% among films, against a bar of 2% and 22% for predicting no change", "least_change_taken_as_resolved": "4%"}, "mean coordination number": {"bar": "missed, with an error in a change of 13% (15% among films), against a bar of 10% and 69% for predicting no change", "least_change_taken_as_resolved": "17%"}}}, "density_g_per_cm3": {"mean": 7.093, "standard_error": 0.043, "cells": 6}, "youngs_modulus_gpa": {"mean": 145.29, "standard_error": 7.035, "cells": 6}, "refractive_index": {"mean": 2.023, "standard_error": 0.007, "cells": 4}, "static_dielectric_constant": {"mean": 17.542, "standard_error": 0.467, "cells": 4}, "tauc_gap_ev": {"mean": 5.423, "standard_error": 0.037, "cells": 4}, "mean_coordination": {"mean": 5.962, "standard_error": 0.032, "cells": 6}, "mean_bond_length_angstrom": {"mean": 2.049, "standard_error": 0.004, "cells": 6}, "formation_energy_ev_per_atom": {"mean": -3.566, "standard_error": 0.006, "cells": 6}, "reuss_lower_bound_on_youngs_modulus_gpa": 129.9, "neighbours": {"Al": {"O": {"number": 4.839, "median_distance_angstrom": 1.829}}, "Hf": {"O": {"number": 6.396, "median_distance_angstrom": 2.111}}, "O": {"Al": {"number": 0.775, "median_distance_angstrom": 1.829}, "Hf": {"number": 1.669, "median_distance_angstrom": 2.111}, "Zr": {"number": 0.775, "median_distance_angstrom": 2.136}}, "Zr": {"O": {"number": 6.522, "median_distance_angstrom": 2.136}}}, "spectrum": {"note": "Near and below the gap it includes the defect states that so fast a quench leaves.", "photon_energy_ev": [4.4, 4.9, 5.4, 5.9, 6.4, 6.9, 7.4, 7.9, 8.4], "epsilon_2": [0.0, 0.0, 0.028, 0.297, 1.109, 2.353, 3.5, 4.371, 4.765]}, "notes_on_the_results": {"remarks": ["HSE06's highest filled and lowest empty levels at Γ, which may be a defect's, lie 5.31, 5.21, 5.13, 5.38 eV apart in the cells. It puts the six levels on each side of the gap 1.15 eV further apart, on average, than r²SCAN does.", "Tauc's line is fitted to the cells' mean r²SCAN spectrum of independent electrons, raised by that much, where α is 30,000 to 200,000 cm⁻¹. α first reaches 10,000 cm⁻¹ at 5.60 eV and 100,000 cm⁻¹ at 6.25 eV.", "The cells' own indices are 2.033, 2.033, 2.005, 2.019, and those cells' mean density is 7.078 g/cm³."]}, "run_times": ["melt and quench on the learned potential PET-MAD-S 1.6 (with VASP's single points, to correct its pressure), 6 runs (97 to 102 atoms): 5,324 to 8,437 s each on 4 vCPUs (AMD EPYC).", "r²SCAN+rVV10 relaxation in VASP, 6 runs (97 to 102 atoms): 214 to 647 s each on 16 vCPUs (AMD EPYC, Intel Xeon).", "r²SCAN response to a field in VASP, 4 runs (100 to 102 atoms): 773 to 2,454 s each on 16 vCPUs (AMD EPYC, Intel Xeon).", "r²SCAN+rVV10 force constants in VASP, 4 runs (100 to 102 atoms): 571 to 814 s each on 16 vCPUs (AMD EPYC).", "r²SCAN+rVV10 elastic constants in VASP, 6 runs (97 to 102 atoms): 908 to 1,195 s each on 16 vCPUs (AMD EPYC).", "HSE06 levels in VASP, 4 runs (100 to 102 atoms): 206 to 351 s each on 16 vCPUs (AMD EPYC, Intel Xeon).", "r²SCAN optical spectrum in VASP, 4 runs (100 to 102 atoms): 564 to 1,121 s each on 16 vCPUs (AMD EPYC)."]}